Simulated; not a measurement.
{"formula": "Y6Al2N", "space_group": "Fm-3m", "property": "optical response and colour of a metal", "method": {"name": "r²SCAN", "program": "dft", "known_error": "In our tests on 21 metals, its reflectance near 633 nm missed the measured one by 4 percentage points in the median, but by 19 to 28 in copper, TiN and AuAl₂, and in an earlier test by 38 in VN."}, "notes": ["The spectrum is that of independent particles, without local fields or spin–orbit coupling. The free electrons' damping isn't calculated, but taken as 0.1 eV. The transitions between bands are smeared by 0.1 eV, and their lifetimes, which would smooth peaks and dips, are left out.", "A reflectance is a flat surface's at normal incidence, and the colour is that of its mirror reflection in daylight. They and ε are means over polarisations. The film is free-standing and has that mean ε, and the sunlight is AM1.5G. The sphere is far smaller than the wavelength, and a value for a range is a mean over photon energy. The dip is the lowest clear local minimum from 390 to 750 nm, and its place is only rough.", "The lowest plasmon is taken as the first energy at which ε₁ rises through zero with an ε₂ under 2, or under 5 if that zero is sharp. The strongest peak of energy loss can lie far higher. Over 8 eV ε₁ often grazes zero, so the plasmon can be many eV wide, and another zero could have counted. Its energy hasn't been tested against measurement."], "structure": {"cell": {"a": 9.609}, "sites": [["Y", "24e", 0.2449, 0, 0], ["Al", "8c", 0.25, 0.25, 0.25], ["N", "4a", 0, 0, 0]], "relaxed_in": "r²SCAN", "starting_structure": "a calculated one from the Alexandria database"}, "values": {"unscreened_plasma_energy_of_free_electrons_eV": 2.68, "lowest_plasmon_eV": 12.85, "interband_onset_eV": null, "reflectance_percent": {"450 nm": 54, "550 nm": 50, "633 nm": 59, "650 nm": 58}, "permittivity_at_633_nm": {"ε1": -4.9, "ε2": 20}, "dip_in_reflectance": {"wavelength_nm": 540, "reflectance_percent": 49}, "interband_ε2": {"0.5 eV": 50, "0.75 eV": 44, "1 eV": 12, "1.25 eV": 25, "1.5 eV": 26, "2 eV": 19, "3 eV": 6.7, "5 eV": 8.4}, "plasmonic_quality_−ε1/ε2_at_633_nm": 0.25, "colour_CIELAB": {"L*": 78, "a*": 6, "b*": 1, "C*": 6}, "sunlight_absorbed_by_an_opaque_piece_percent": 46, "daylight_through_a_10_nm_film_percent": 31, "absorption_of_a_small_sphere_in_water_um2_per_um3": {"400 to 700 nm": 23, "700 to 1350 nm": 5.6}, "mean_interband_ε2_from_800_to_2500_nm": 31}, "ground_state": {"method": "r²SCAN", "program": "dft", "energy_above_hull_meV_per_atom": 76, "magnetic_order": "none"}, "notes_on_the_results": {"notes": ["The mean ε₁ first rises through zero at 0.34 eV, but with an ε₂ of 37 that is too damped to count as a plasmon. The lowest zero that is sharp, or has little loss, is the plasmon at 12.85 eV.", "Up to 8 eV, the mean ε₂ of the transitions between bands has local peaks of 62 at 0.6 eV, 27 at 1.5 eV and 8.8 at 4.9 eV. It is already over 1 at 0.3 eV, the lowest energy that is looked at, so no onset is given. A clear window, in which it stays under 1 just above the plasmon, is looked for only where the plasmon lies under 5 eV.", "Between 0.5 and 5 eV, a small sphere of it in water absorbs with its most prominent peak at 3.92 eV, where its cross-section for each volume is 48 μm² per μm³ and ε is 0.41 + 6.2i. The sphere's plasmon needs ε₁ near −3.5 and a small ε₂."]}, "run_times": {"this_property": ["r²SCAN single point with independent-particle optics (9 atoms, 7×7×7 k-mesh, 92 empty bands): 3.1 min on 4 vCPUs (AMD EPYC)."]}}